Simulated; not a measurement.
{"formula": "SiO2", "space_group": "Imma", "property": "elastic stiffness", "method": {"name": "r²SCAN, from the stresses under small strains with the atoms relaxed, at 0 K", "program": "dft", "known_error": "In our tests of r²SCAN on semiconductors and insulators without moments, the bulk modulus was typically 6% from the measured one (167 crystals), and the shear modulus 4%, mostly too high (57)."}, "notes": ["The remaining notes are on the crystal's structure and ground state.", "The gap in r²SCAN is typically 20 to 30% too narrow, by our tests."], "caution": "Some of these results are doubtful; see the notes after them.", "values": {"bulk_modulus_GPa": null, "shear_modulus_GPa": null, "young_modulus_GPa": null, "poisson_ratio": null, "elastically_stable": null, "elastic_constants_GPa": null, "density_g_per_cm3": 1.67}, "measured": ["Measured on SiO2 (amorphous, fused quartz): density 2200 kg/m³ (298 K).", "Measured on SiO2 (hexagonal): density 2650 kg/m³ (298 K).", "Measured on SiO2 (phase not stated): density 2.65 g/cm³ (crystalline)."], "structure": {"cell": {"a": 5.249, "b": 13.999, "c": 25.947}, "sites": [["Si", "4e", 0, 0.25, 0.0257], ["Si", "4e", 0, 0.25, 0.5446], ["Si", "8h", 0, 0.0398, 0.0588], ["Si", "8h", 0, 0.0537, 0.6062], ["Si", "8h", 0, 0.1399, 0.716], ["O", "4a", 0, 0, 0], ["O", "4e", 0, 0.25, 0.6963], ["O", "8g", 0.25, 0.6198, 0.25], ["O", "8h", 0, 0.0678, 0.6677], ["O", "8h", 0, 0.155, 0.0605], ["O", "8h", 0, 0.1573, 0.5803], ["O", "8i", 0.2497, 0.25, 0.9903], ["O", "16j", 0.25, 0.0037, 0.0886]], "relaxed_in": "r²SCAN", "starting_structure": "a calculated one from the Materials Project"}, "ground_state": {"method": "r²SCAN", "program": "dft", "energy_above_hull_meV_per_atom": 25, "magnetic_order": "none"}, "notes_on_the_results": {"notes": ["A strain of about 1% moves atoms by up to 0.55 Å, too far for the stresses to be taken as linear in it, so there are no reliable elastic constants. The crystal is very soft along that motion, or unstable. Atoms of the site O6, counting that element's sites in the structure's order, move furthest, one of them roughly along [011], under the strain ε₁ = −1%, ε₄ = −1.5% (x along a and y in the plane of a and b).", "A linear fit to the stresses all the same gives, in GPa, C₁₁ = 166, C₁₂ = 8.6, C₁₃ = 39.1, C₂₂ = 114, C₂₃ = 28.2, C₃₃ = 89.2, C₄₄ = 29.9, C₅₅ = 13.9, C₆₆ = 6.5 (atoms relaxed under strains of about 1%, x along a and y in the plane of a and b). Hill's mean of those gives a bulk modulus of 56.8 GPa and a shear modulus of 23.0 GPa. These numbers may be far off, and don't count as results.", "The remaining notes are on the crystal's structure and ground state.", "The crystal lies 25 meV per atom above another structure of this formula, a measured one (COD 9005017) in space group P3_221."]}, "run_times": {"this_property": ["r²SCAN relaxation in a fixed cell for the elastic constants, 6 runs (48 atoms, 24 k-points): from 91 s (9 steps) to 2.6 min (10 steps) on 16 vCPUs (Intel Xeon), summing to 13 min."]}}